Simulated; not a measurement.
{"formula": "Tl3Ce3PaS8", "space_group": "R-3m", "property": "effective masses", "method": {"name": "r²SCAN+rVV10 without spin–orbit coupling or phonons, as the bare bands' conductivity masses, averaged over each edge's carriers at 300 K", "program": "The DFT code and BoltzTraP2 26.3.1"}, "notes": ["A carrier's mass is the harmonic mean over directions.", "The distance to the next band is the least at one k-point, among the states within 0.1 eV of the edge.", "The moments are held in their order, which a real crystal may have lost at 300 K. Another order, even of nearly the same energy, can halve or double a heavy mass.", "Values are capped at 50 mₑ. A heavier mass is only rough, and the interpolation's noise can make it far too light.", "In reality an actinide's 5f bands are much changed by spin–orbit coupling and by correlation, which are left out, so the figures for any edge that is made of them are only a rough guide.", "The remaining notes are on the crystal's structure and ground state.", "Few compounds of Pa have been made, so a missing competing phase is likelier than usual.", "r²SCAN leaves the 4f electron of trivalent Ce at the Fermi level, which can make an insulator a metal. A partly filled 4f shell has several states in r²SCAN, and a calculation can end in one that is up to 0.1 eV per atom above the lowest.", "A partly filled 5f shell has several states in r²SCAN, and a calculation can end in one that is up to 0.1 eV per atom above the lowest, with another gap and another ranking of the magnetic orders.", "r²SCAN puts the filled 5f levels of protactinium too high and the empty ones too low, so the real gap may be much wider than r²SCAN's.", "With spin–orbit coupling a gap in r²SCAN+rVV10 is usually too narrow, so it needn't be nearer the real one than the gap without.", "r²SCAN+rVV10 can choose the wrong magnetic order, or give one to a crystal that really has none."], "caution": "Some of these results are doubtful; see the notes after them.", "values": {"electron_mass_mₑ": 12, "electron_masses_by_direction_mₑ": {"in the ab plane": 9.0, "along c": 36}, "electron_density_of_states_mass_mₑ": 9.9, "effective_density_of_conduction_states_at_300_K_per_cm3": 7.8e+20, "distance_to_the_next_conduction_band_of_its_spin_eV": 0.01, "hole_mass_mₑ": "over 50", "hole_masses_by_direction_mₑ": {"in the ab plane": "over 50", "along c": "over 50"}, "hole_density_of_states_mass_mₑ": 11, "effective_density_of_valence_states_at_300_K_per_cm3": 8.7e+20, "distance_to_the_next_valence_band_of_its_spin_eV": 0.22}, "structure": {"cell": {"a": 8.352, "c": 22.153}, "sites": [["Tl", "9d", 0.5, 0, 0.5], ["Ce", "9e", 0.5, 0, 0], ["Pa", "3a", 0, 0, 0], ["S", "6c", 0, 0, 0.2651], ["S", "18h", 0.1598, 0.8402, 0.0666]], "relaxed_in": "r²SCAN+rVV10", "starting_structure": "a calculated one from the Alexandria database"}, "ground_state": {"method": "r²SCAN+rVV10", "program": "dft", "energy_above_hull_meV_per_atom": 49, "magnetic_order": "antiferromagnetic", "kind_of_order_is_decided_in_this_method": false}, "notes_on_the_results": {"notes": ["Holes: 51 mₑ in the ab plane and 2600 along c, with a harmonic mean of 76. Their density-of-states mass, with all bands and valleys, is 10.6 mₑ. At the edge's own wavevector, the next band of its spin lies 0.26 eV lower. Among the states within 0.1 eV of the edge, that vertical distance falls to about 0.22 eV.", "HSE06 puts a band edge in another valley, so the masses may differ from these.", "The gap of these bands, 0.56 eV, is well under HSE06's, 1.95, so their edges may be other states than the real ones, or have other shapes.", "The conduction band may be cerium's 4f, which r²SCAN misplaces.", "The magnetic cell is twice as large as the crystal's primitive cell. That folds the bands, so the next band can be the same one, brought from another wavevector.", "The remaining notes are on the crystal's structure and ground state.", "The ground state's moments on protactinium are the spins alone, without the orbital moments that spin–orbit coupling brings. The real moments on protactinium, and their order, may be quite different, or they may vanish.", "The ground state's band edges weren't searched for again with spin–orbit coupling, so its gap with that may be too wide."], "on_the_method": {"known_error": "We have no test on magnets or on bands as narrow as its electrons' and holes', whose masses depend strongly on the functional, and whose real carriers often hop as small polarons."}}, "run_times": {"this_property": ["r²SCAN+rVV10 single point with band energies, 5 runs (30 atoms, 49 k-points, spin-polarised): from 9.3 min (bands at 36 k-points) to 31 min (bands at 320 k-points) on 16 vCPUs (Intel Xeon), summing to 91 min.", "BoltzTraP2, band interpolation and Boltzmann transport (30 atoms, 34 bands, 94 irreducible k-points): 6 s on 4 vCPUs (Intel Xeon).", "Together these used 24 vCPU-hours."]}}